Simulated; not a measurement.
{"formula": "BaPd3Ga", "space_group": "Cm", "property": "orbital make-up of the electronic states", "method": {"name": "r²SCAN, with Löwdin's projections of the states", "program": "our DFT code", "known_error": "In our tests on 61 crystals, our DFT code and VASP agreed within 0.05 eV on a centre and 1 point on a share nine times in ten, but another choice of orbitals often changes a share by 10 to 60% of itself, and typically moves a centre by 0.1 eV, or by 0.3 for an early metal's d and 0.7 for a metal's p."}, "notes": ["Our DFT code projects the states on free atoms' orbitals, made orthogonal by Löwdin's method, and our own script averages over energy, so counts and shares are approximate.", "A shell's centre is the mean energy of the middle 80% of its filled states, over all its element's atoms, and its marks are the means around their 10% and 90% points. Its count includes its share of the bonds, so a formally empty shell has one too.", "Energies are from the Fermi level, and states are counted down to −12 eV, or −17 for Ba 5p, Ga 4s and Ga 4p. A shell may have gaps between its marks, so its centre is a mean and needn't be a level. Weight in a distant band can pull a mark far out, and the centre too.", "Densities of states are of both spins, and are converged to about 5%, except beside narrow peaks and in dips. Those at the Fermi level are averaged over about 0.1 eV, so beside a steep edge they take in its tail.", "The rest of the states lies in shells that aren't named, such as most elements' outer s, or in no orbital, as between the atoms. Most metals' empty p shells aren't projected on, so their neighbours' counts and shares take in part of that weight.", "The empty d shell of Ba is projected on for the shares, and not for the counts.", "The d shell of Ba is wide enough to take in part of the neighbours' states, so its weight at the Fermi level can be too high.", "These states are calculated without spin–orbit coupling, which would split Ba 5p."], "values": {"filled_shells": {"Ba 5p": {"electrons_per_atom": 5.9, "centre_eV": -13.52, "lower_mark_eV": -13.9, "upper_mark_eV": -12.3}, "Pd 4d": {"electrons_per_atom": 9.4, "centre_eV": -2.86, "lower_mark_eV": -4.2, "upper_mark_eV": -1.6}, "Ga 4s": {"electrons_per_atom": 1.2, "centre_eV": -6.84, "lower_mark_eV": -8.3, "upper_mark_eV": -2.2}, "Ga 4p": {"electrons_per_atom": 2.2, "centre_eV": -3.01, "lower_mark_eV": -5.9, "upper_mark_eV": -0.4}}, "states_at_the_fermi_level_per_eV_per_atom": 0.37, "mean_states_per_eV_per_atom_in_ranges_from_the_fermi_level": {"−1.5 to 0 eV": 0.43, "−0.3 to 0 eV": 0.36, "0 to 0.3 eV": 0.4, "0 to 1.5 eV": 0.4}, "shares_at_the_fermi_level_percent": {"Pd 4d": 29, "Ga 4p": 29, "Ba 5d": 18, "Ga 4s": 3, "the rest": 21}, "states_at_the_fermi_level_per_eV_per_atom_of_its_element": {"Ba 5d": 0.33, "Pd 4d": 0.18, "Ga 4s": 0.048, "Ga 4p": 0.55}}, "structure": {"cell": {"a": 11.116, "b": 6.067, "c": 7.32, "beta": 123.63}, "sites": [["Ba", "2a", 0, 0, 0], ["Ba", "2a", 0.1248, 0, 0.5822], ["Pd", "2a", 0.4503, 0, 0.9728], ["Pd", "2a", 0.5481, 0, 0.4293], ["Pd", "4b", 0.3, 0.2357, 0.1194], ["Pd", "4b", 0.3791, 0.2209, 0.5636], ["Ga", "2a", 0.618, 0, 0.8312], ["Ga", "2a", 0.7114, 0, 0.2933]], "relaxed_in": "r²SCAN", "starting_structure": "a calculated one from the Alexandria database"}, "ground_state": {"method": "r²SCAN", "program": "our DFT code", "energy_above_hull_meV_per_atom": 95, "magnetic_order": "none"}, "notes_on_the_results": {"notes": ["Within 1.5 eV of the Fermi level the density of states, per eV and atom and averaged over about 0.1 eV, is highest (1.03) at the lower end of that range. Within 1.5 eV of the Fermi level it is lowest (0.28) at −0.85 eV."]}, "run_times": {"this_property": ["Our DFT code, r²SCAN single point with density of states, 2 runs (10 atoms, 7×7×7 k-mesh, 13×13×13 k-mesh for the density of states): 75 s to 2.1 min each on 16 vCPUs.", "Of these, the runs added for the analysis of the shells (methods run: r²SCAN) used 20 vCPU-minutes.", "Of these, the runs added for the analysis of the Fermi level (methods run: r²SCAN) used 34 vCPU-minutes.", "A calculation may also rest on runs that weren't added for it."]}}